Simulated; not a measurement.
{"formula": "RuIrGaAl", "space_group": "Pmmm", "property": "plasma frequency and Fermi velocity", "method": {"name": "r²SCAN", "program": "The DFT code and BoltzTraP2 26.3.1", "known_error": "In our tests on 28 metals, its plasma frequencies missed the measured ones by 13% in the median and were mostly too high, most of all in the magnets Fe and FeSn, at 1.7 and 2.6 times the measured."}, "notes": ["BoltzTraP2 interpolated the bands from 576 irreducible k-points. The sums over the Fermi surface are at 300 K, without spin–orbit coupling. The plasma frequency is Drude's, unscreened. All electrons are taken to have one mean free path λ, which isn't calculated. Correlations that make electrons heavier are left out."], "values": {"plasma_frequency_eV": 6.39, "rms_fermi_velocity_1e5_m_per_s": 8.86, "resistivity_times_mean_free_path_1e-16_ohm_m2": 11.2, "lowest_plasma_frequency_eV": 6.38, "highest_plasma_frequency_eV": 6.43, "resistivity_times_mean_free_path_along_best_axis_1e-16_ohm_m2": 10.7, "resistivity_times_mean_free_path_along_worst_axis_1e-16_ohm_m2": 11.7}, "structure": {"cell": {"a": 3.002, "b": 4.218, "c": 4.244}, "sites": [["Ru", "1a", 0, 0, 0], ["Ir", "1g", 0, 0.5, 0.5], ["Ga", "1f", 0.5, 0.5, 0], ["Al", "1d", 0.5, 0, 0.5]], "relaxed_in": "r²SCAN", "starting_structure": "a calculated one from the Alexandria database"}, "ground_state": {"method": "r²SCAN", "program": "dft", "energy_above_hull_meV_per_atom": 24, "magnetic_order": "none"}, "notes_on_the_results": {"notes": ["The plasma frequency is 6.43 eV along b, 6.38 along a and 6.38 along c, with a root mean square of 6.39. On their own k-mesh, these sums have 0.27 states per eV and atom at the Fermi level.", "The resistivity times λ is 10.7 × 10⁻¹⁶ Ω m² along a, 11.2 along b and 11.7 along c, with a harmonic mean of 11.2."]}, "run_times": {"this_property": ["r²SCAN single point with band energies, 3 runs (4 atoms, 784 k-points): from 4 s (bands at 230 k-points) to 14 s (bands at 320 k-points) on 4 vCPUs, summing to 31 s.", "BoltzTraP2, band interpolation and Boltzmann transport, 2 runs (4 atoms, 4 bands): 10 s (230 irreducible k-points) and 11 s (576 irreducible k-points) on 4 vCPUs (Intel Xeon).", "Together these used 3.5 vCPU-minutes."]}}